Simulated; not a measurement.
{"material": "amorphous Zr₅₀Ti₃₉La₁₁ oxide", "nominal_atomic_percent": {"La": 3.74, "O": 66.04, "Ti": 13.24, "Zr": 16.98}, "how_its_cells_were_made": "The learned potential PET-MAD-S 1.6 cooled 6 melts of about 100 atoms (starting temperature 3400 to 3900 K) at 75 to 250 K/ps, with its pressure corrected to DFT's, to 45% of their starting temperature, and then to 300 K in a few ps. VASP, in r²SCAN+rVV10 without spin, then relaxed each glass's atoms and volume at 0 K. Springs kept the hot anions from pairing. So fast a quench leaves more disorder than a real glass has, and the composition may really crystallise or unmix.", "cell": "Number 3 of 6. One cell's values scatter about the glass's.", "atoms_in_the_cell": {"La": 4, "O": 66, "Ti": 13, "Zr": 17}, "structure": {"method": "A learned potential's quench, last relaxed in r²SCAN+rVV10 by our DFT code.", "cubic_cell_side_angstrom": 10.81, "positions_angstrom": {"La": [[4.36, 5.99, 2.01], [1.61, 4.51, 9.65], [8.34, 4.23, 1.09], [9.4, 6.57, 7.25]], "O": [[8.56, 0.01, 5.11], [8.52, 9.78, 2.42], [2.84, 7.81, 0.69], [6.27, 10.11, 5.92], [10.45, 4.35, 7.37], [1.71, 4.32, 4.91], [3.49, 4.43, 0.23], [1.5, 8.29, 5.74], [6.95, 5.12, 3.06], [8.31, 4.88, 8.89], [2.4, 2.04, 3.21], [8.36, 8.31, 8.19], [0.1, 8.13, 8.48], [7.66, 7.62, 2.75], [5.73, 4.45, 6.14], [2.41, 1.21, 10.25], [8.42, 4.48, 5.11], [0.69, 6.22, 0.19], [10.62, 5.91, 5.16], [6.87, 2.49, 0.21], [5.39, 10.37, 8.86], [5.06, 1.99, 3.71], [6.13, 1.83, 5.87], [10.29, 2.8, 3.55], [0.13, 8.4, 1.24], [3.36, 8.29, 3.26], [4.45, 4.51, 3.87], [5.32, 8.15, 1.52], [0.7, 7.75, 3.53], [1.3, 2.38, 1.15], [8.59, 7.79, 5.24], [5.35, 4.49, 8.88], [3.0, 0.61, 7.7], [3.42, 10.51, 4.99], [10.2, 0.86, 1.46], [6.61, 6.69, 7.44], [3.05, 6.36, 5.91], [4.54, 8.12, 7.15], [6.17, 7.96, 9.76], [9.83, 5.67, 2.46], [0.31, 10.17, 10.2], [7.22, 2.35, 8.03], [8.75, 9.35, 10.6], [7.71, 10.6, 7.98], [7.95, 6.58, 0.23], [0.85, 2.04, 5.81], [9.16, 1.1, 9.46], [10.08, 3.38, 10.35], [2.71, 9.22, 9.1], [9.19, 2.06, 6.4], [4.08, 10.59, 0.49], [4.96, 1.95, 9.33], [3.64, 2.43, 5.89], [6.73, 10.68, 0.58], [4.51, 2.24, 1.24], [7.49, 2.51, 2.87], [6.0, 7.49, 4.67], [0.65, 2.25, 8.51], [1.98, 5.8, 2.84], [2.15, 6.6, 8.77], [6.01, 4.95, 0.45], [0.37, 0.09, 4.01], [2.3, 10.49, 2.18], [5.89, 10.44, 3.35], [10.64, 10.47, 7.01], [3.04, 3.45, 8.03]], "Ti": [[2.94, 1.25, 1.27], [3.15, 3.26, 4.36], [0.53, 1.64, 2.81], [9.82, 9.86, 1.21], [2.08, 2.07, 7.27], [3.72, 9.07, 1.59], [5.0, 3.54, 10.56], [7.58, 0.9, 6.5], [0.52, 6.63, 2.0], [3.64, 10.8, 9.35], [10.31, 0.64, 5.62], [1.57, 6.38, 4.66], [5.03, 0.43, 4.84]], "Zr": [[0.28, 1.46, 10.4], [8.52, 6.22, 3.93], [1.22, 8.11, 10.21], [9.63, 9.8, 8.71], [1.94, 9.45, 4.07], [5.09, 3.03, 7.47], [6.46, 3.64, 4.28], [7.22, 8.36, 0.84], [9.22, 3.08, 8.46], [5.13, 6.45, 6.0], [10.48, 3.81, 5.38], [6.37, 8.82, 7.89], [7.41, 9.12, 4.21], [2.56, 7.95, 7.4], [6.22, 1.28, 1.99], [6.71, 5.99, 9.46], [6.85, 0.92, 9.66]]}}, "density": {"method": "The volume that VASP's r²SCAN+rVV10 gave after the learned potential's quench.", "known_error": "It was 4% from the measured density (root mean square) in 45 oxide glasses and dense films.", "g_per_cm3": 4.98}, "thermal_conductivity": {"method": "Calculated by the harmonic theory of Allen and Feldman, in r²SCAN+rVV10 without spin, by our plane-wave PAW DFT code. That relaxed the cell's atoms again at its volume, to 0.003 eV/Å, and found its force constants by perturbation theory, at 500 eV and Γ. They were interpolated to 4×4×4 wavevectors, with the long-ranged forces of the Born charges. A mode's diffusivity sums its couplings to the others by the heat flux, and we gave that sum's delta function a Gaussian's standard deviation of 1.1 meV, which is four spacings of the lower half of the modes. The modes have Bose–Einstein statistics, and the structure is frozen at every temperature. Anharmonicity, the long free paths of sound waves, any electrons' heat and a film's interfaces are left out.", "known_error": "It usually reads low, and it failed its check on films. For about 55 bulk oxide glasses at room temperature, it gave a median 0.8 of the measured value, and 0.65 to 1.1 for eight in ten. About a quarter of those were measured as diffusivities, which we multiplied by our own heat capacities. For 19 oxide and nitride films the median was 0.8 too, but that range was 0.5 to 1.6, and it predicted the changes between one laboratory's films no better than assuming none. In–Zn and In–Ga–Zn oxides read 0.45 to 0.75, and no oxide of Hf or Zr could be checked. Other temperatures are nearly unchecked, and the cold values can be much lower still, as Si₃N₄'s was at 100 K.", "at_300_k_w_per_m_k": 0.965, "along_x_y_and_z_at_300_k_w_per_m_k": [0.931, 0.933, 1.03], "by_temperature_w_per_m_k": {"100 K": 0.445, "150 K": 0.642, "200 K": 0.787, "250 K": 0.891, "300 K": 0.965, "400 K": 1.06, "500 K": 1.11, "600 K": 1.14}}, "dielectric_response": {"method": "Perturbation theory in r²SCAN+rVV10 by our DFT code, on a shifted 2×2×2 mesh, with the ions' part from the harmonic modes at Γ. One soft mode can dominate that part in a cell.", "known_error": "These weren't themselves checked against measurements. In 356 oxide cells both constants were a median 2% above those of a method in VASP, whose static constant erred by about 25% against measured oxides. That one was 1.6 to 1.8 times too high for five of nine films with much La or Zr, and only 0.4 to 0.6 of the four highest measured constants, those of Nb₂O₅, SrTa₂O₆, LaLuO₃ and a bismuth borate.", "electronic_dielectric_constant": 4.78, "static_dielectric_constant": 20.7, "mean_born_charges_e": {"La": 4.48, "O": -2.53, "Ti": 4.65, "Zr": 5.21}}, "notes_on_the_results": {"remarks": ["1 of the 6 melts showed Bragg peaks at first, and ended amorphous only when cooled again, faster."]}, "run_times": ["r²SCAN+rVV10 relaxation, perturbation theory with a field and Allen–Feldman sums in our DFT code (100 atoms): 407 s on 16 vCPUs (AMD EPYC)."]}